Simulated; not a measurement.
{"formula": "SrNiRhCu", "space_group": "R3m", "property": "orbital make-up of the electronic states", "method": {"name": "r²SCAN, with Löwdin's projections of the states", "program": "our DFT code", "known_error": "In our tests on 61 crystals, our DFT code and VASP agreed within 0.05 eV on a centre and 1 point on a share nine times in ten, but another choice of orbitals often changes a share by 10 to 60% of itself, and typically moves a centre by 0.1 eV, or by 0.3 for an early metal's d and 0.7 for a metal's p."}, "notes": ["Our DFT code projects the states on free atoms' orbitals, made orthogonal by Löwdin's method, and our own script averages over energy, so counts and shares are approximate.", "A shell's centre is the mean energy of the middle 80% of its filled states, over all its element's atoms, and its marks are the means around their 10% and 90% points. Its count includes its share of the bonds, so a formally empty shell has one too.", "Energies are from the Fermi level, and states are counted down to −12 eV. A shell may have gaps between its marks, so its centre is a mean and needn't be a level. Weight in a distant band can pull a mark far out, and the centre too.", "Densities of states are of both spins, and are converged to about 5%, except beside narrow peaks and in dips. Those at the Fermi level are averaged over about 0.1 eV, so beside a steep edge they take in its tail.", "The rest of the states lies in shells that aren't named, such as most elements' outer s, or in no orbital, as between the atoms. Most metals' empty p shells aren't projected on, so their neighbours' counts and shares take in part of that weight.", "The empty d shell of Sr is projected on for the shares, and not for the counts.", "The d shell of Sr is wide enough to take in part of the neighbours' states, so its weight at the Fermi level can be too high."], "values": {"filled_shells": {"Ni 3d": {"electrons_per_atom": 8.9, "centre_eV": -1.57, "lower_mark_eV": -3.5, "upper_mark_eV": -0.4}, "Rh 4d": {"electrons_per_atom": 8.7, "centre_eV": -2.36, "lower_mark_eV": -4.3, "upper_mark_eV": -0.5}, "Cu 3d": {"electrons_per_atom": 9.8, "centre_eV": -2.89, "lower_mark_eV": -4.0, "upper_mark_eV": -1.5}}, "states_at_the_fermi_level_per_eV_per_atom": 0.59, "mean_states_per_eV_per_atom_in_ranges_from_the_fermi_level": {"−1.5 to 0 eV": 1.52, "−0.3 to 0 eV": 0.89, "0 to 0.3 eV": 0.46, "0 to 1.5 eV": 0.51}, "shares_at_the_fermi_level_percent": {"Ni 3d": 38, "Rh 4d": 37, "Cu 3d": 10, "Sr 4d": 4, "the rest": 11}, "states_at_the_fermi_level_per_eV_per_atom_of_its_element": {"Sr 4d": 0.096, "Ni 3d": 0.89, "Rh 4d": 0.87, "Cu 3d": 0.23}}, "structure": {"cell": {"a": 4.183, "c": 15.557}, "sites": [["Sr", "3a", 0, 0, 0], ["Ni", "3a", 0, 0, 0.49], ["Rh", "3a", 0, 0, 0.8112], ["Cu", "3a", 0, 0, 0.1884]], "relaxed_in": "r²SCAN", "starting_structure": "a calculated one from the Alexandria database"}, "ground_state": {"method": "r²SCAN", "program": "our DFT code", "energy_above_hull_meV_per_atom": 38, "magnetic_order": "none"}, "notes_on_the_results": {"notes": ["Within 1.5 eV of the Fermi level the density of states, per eV and atom and averaged over about 0.1 eV, is highest (2.43) at −1.30 eV. Within 1.5 eV of the Fermi level it is lowest (0.40) at the upper end of that range."]}, "run_times": {"this_property": ["Our DFT code, r²SCAN single point with density of states, 2 runs (4 atoms, 10×10×10 k-mesh, 19×19×19 k-mesh for the density of states): 21 to 24 s each on 16 vCPUs (AMD EPYC).", "Of these, the runs added for the analysis of the shells (methods run: r²SCAN) used 6.4 vCPU-minutes.", "Of these, the runs added for the analysis of the Fermi level (methods run: r²SCAN) used 5.6 vCPU-minutes.", "A calculation may also rest on runs that weren't added for it."]}}